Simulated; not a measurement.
{"formula": "RbCuH2F8", "space_group": "C2/m", "property": "band gap", "method": {"name": "HSE06, without phonons or spin–orbit coupling, but for the values that name the coupling", "program": "dft", "known_error": "In our one test on a compound with trivalent Cu, Ag or Au, the mixed-valent AgO, HSE06's gap was a few tenths of an eV narrower than the measured one, though it often overstates other metals' gaps between d levels."}, "notes": ["If this gap lies between the filled and the empty d levels of Cu, HSE06 may overstate it, since in pyrite it sets such levels over 1 eV farther apart than GW does (Zhang and Jiang, 2021, Front. Chem. 9, 747972).", "Coordinates of k are in the reciprocal axes of the conventional cell."], "structure": {"cell": {"a": 8.447, "b": 5.267, "c": 7.757, "beta": 102.82}, "sites": [["Rb", "2a", 0, 0, 0], ["Cu", "2c", 0, 0, 0.5], ["H", "4i", 0.2895, 0, 0.7547], ["F", "4i", 0.2143, 0, 0.5487], ["F", "4i", 0.3222, 0, 0.8807], ["F", "8j", -0.0041, 0.2337, 0.337]], "relaxed_in": "r²SCAN", "starting_structure": "a calculated one from the Alexandria database"}, "values": {"band_gap_eV": 2.64, "gap_type": "indirect, but nearly direct", "valence_top_at": "zone-boundary point k = (1, 0, −0.5)", "conduction_bottom_at": "zone-boundary point k = (1, 0, 0)", "least_direct_gap_eV": 2.66, "least_direct_gap_at": "zone-boundary point k = (1, 0, −0.5)", "band_gap_with_spin_orbit_eV": 2.64}, "ground_state": {"method": "r²SCAN", "program": "dft", "energy_above_hull_meV_per_atom": 54, "band_gap_eV": 1.13, "magnetic_order": "none"}, "notes_on_the_results": {"notes": ["Spin–orbit coupling doesn't change the gap in r²SCAN on this structure, and so is taken not to change HSE06's.", "In hindsight, the test on AgO probably shows no error of HSE06's."]}, "run_times": {"this_property": ["HSE06 single point with band energies (12 atoms, 108 k-points, bands at 6 k-points): 27 s on 16 vCPUs (Intel Xeon).", "r²SCAN+SOC single point with band energies (12 atoms, 63 k-points, with a search for the band edges over many further k-points): 13 s on 16 vCPUs (Intel Xeon).", "Together these used 11 vCPU-minutes.", "Of these, the runs added for a study of the band edges with spin–orbit coupling (methods run: r²SCAN+SOC) used 3.5 vCPU-minutes.", "A calculation may also rest on runs that weren't added for it."]}}